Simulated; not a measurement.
{"formula": "C20H40Ag2N2O6S8", "space_group": "P-1", "property": "electric field gradients and quadrupole couplings", "method": {"name": "r²SCAN+rVV10", "program": "dft", "known_error": "In our tests on 74 crystals, 83 quadrupole couplings of various elements lay typically 10% from the measured ones, and within 25% four times in five, though small ones can be far off."}, "notes": ["The gradients are for atoms at rest. Vzz is the tensor's principal value of largest size. A coupling is the size of eQVzz/h, for the isotope's tabulated quadrupole moment Q (Stone, IAEA, INDC(NDS)-0833, 2021). A site's number counts its element's sites in the structure's order.", "Our tests had no ²H, and no ¹⁴N in a molecule. Where water or a CH₃, NH₃ or NH₄ group turns, a measured coupling is an average, and can be far smaller.", "The remaining notes are on the crystal's structure and ground state.", "r²SCAN+rVV10 puts Cu's and Ag's filled d levels too high, so such a compound's gap is typically 0.6 to 1.1 eV too narrow, and can close."], "caution": "Some of these results are doubtful; see the notes after them.", "values": {"sites": {"Ag": {"Vzz_1e21_V_per_m2": -9.64, "asymmetry": 0.61}, "C1": {"Vzz_1e21_V_per_m2": 3.06, "asymmetry": 0.3}, "C2": {"Vzz_1e21_V_per_m2": -0.82, "asymmetry": 0.83}, "C3": {"Vzz_1e21_V_per_m2": 2.93, "asymmetry": 0.38}, "C4": {"Vzz_1e21_V_per_m2": 2.58, "asymmetry": 0.41}, "C5": {"Vzz_1e21_V_per_m2": 2.37, "asymmetry": 0.52}, "C6": {"Vzz_1e21_V_per_m2": 2.87, "asymmetry": 0.38}, "C7": {"Vzz_1e21_V_per_m2": 2.68, "asymmetry": 0.4}, "C8": {"Vzz_1e21_V_per_m2": -0.83, "asymmetry": 0.81}, "C9": {"Vzz_1e21_V_per_m2": 2.81, "asymmetry": 0.31}, "C10": {"Vzz_1e21_V_per_m2": 2.81, "asymmetry": 0.48}, "O1": {"Vzz_1e21_V_per_m2": 21.6, "asymmetry": 0.88, "isotope": "17O", "quadrupole_coupling_size_MHz": 13.4, "highest_NQR_line_MHz": 3.61}, "O2": {"Vzz_1e21_V_per_m2": 21.5, "asymmetry": 0.92, "isotope": "17O", "quadrupole_coupling_size_MHz": 13.3, "highest_NQR_line_MHz": 3.56}, "O3": {"Vzz_1e21_V_per_m2": 21.7, "asymmetry": 0.88, "isotope": "17O", "quadrupole_coupling_size_MHz": 13.4, "highest_NQR_line_MHz": 3.61}, "N": {"Vzz_1e21_V_per_m2": -0.27, "asymmetry": 0.39, "Vzz_axis": "at 82° to its shortest bond (to O)", "isotope": "14N", "quadrupole_coupling_size_MHz": 0.135, "highest_NQR_line_MHz": 0.115}, "H1": {"Vzz_1e21_V_per_m2": 2.63, "asymmetry": 0.04, "isotope": "2H", "quadrupole_coupling_size_MHz": 0.182, "highest_NQR_line_MHz": 0.138}, "H2": {"Vzz_1e21_V_per_m2": 2.71, "asymmetry": 0.03, "isotope": "2H", "quadrupole_coupling_size_MHz": 0.187, "highest_NQR_line_MHz": 0.142}, "H3": {"Vzz_1e21_V_per_m2": 2.57, "asymmetry": 0.03, "isotope": "2H", "quadrupole_coupling_size_MHz": 0.178, "highest_NQR_line_MHz": 0.135}, "H4": {"Vzz_1e21_V_per_m2": 2.63, "asymmetry": 0.04, "isotope": "2H", "quadrupole_coupling_size_MHz": 0.181, "highest_NQR_line_MHz": 0.138}, "H5": {"Vzz_1e21_V_per_m2": 2.71, "asymmetry": 0.03, "isotope": "2H", "quadrupole_coupling_size_MHz": 0.187, "highest_NQR_line_MHz": 0.142}, "H6": {"Vzz_1e21_V_per_m2": 2.72, "asymmetry": 0.04, "isotope": "2H", "quadrupole_coupling_size_MHz": 0.188, "highest_NQR_line_MHz": 0.143}, "H7": {"Vzz_1e21_V_per_m2": 2.73, "asymmetry": 0.04, "isotope": "2H", "quadrupole_coupling_size_MHz": 0.188, "highest_NQR_line_MHz": 0.143}, "H8": {"Vzz_1e21_V_per_m2": 2.78, "asymmetry": 0.05, "isotope": "2H", "quadrupole_coupling_size_MHz": 0.192, "highest_NQR_line_MHz": 0.146}, "H9": {"Vzz_1e21_V_per_m2": 2.63, "asymmetry": 0.05, "isotope": "2H", "quadrupole_coupling_size_MHz": 0.182, "highest_NQR_line_MHz": 0.139}, "H10": {"Vzz_1e21_V_per_m2": 2.7, "asymmetry": 0.02, "isotope": "2H", "quadrupole_coupling_size_MHz": 0.187, "highest_NQR_line_MHz": 0.141}, "H11": {"Vzz_1e21_V_per_m2": 2.7, "asymmetry": 0.01, "isotope": "2H", "quadrupole_coupling_size_MHz": 0.187, "highest_NQR_line_MHz": 0.141}, "H12": {"Vzz_1e21_V_per_m2": 2.68, "asymmetry": 0.03, "isotope": "2H", "quadrupole_coupling_size_MHz": 0.185, "highest_NQR_line_MHz": 0.14}, "H13": {"Vzz_1e21_V_per_m2": 2.7, "asymmetry": 0.02, "isotope": "2H", "quadrupole_coupling_size_MHz": 0.187, "highest_NQR_line_MHz": 0.141}, "H14": {"Vzz_1e21_V_per_m2": 2.78, "asymmetry": 0.03, "isotope": "2H", "quadrupole_coupling_size_MHz": 0.192, "highest_NQR_line_MHz": 0.145}, "H15": {"Vzz_1e21_V_per_m2": 2.63, "asymmetry": 0.04, "isotope": "2H", "quadrupole_coupling_size_MHz": 0.182, "highest_NQR_line_MHz": 0.138}, "H16": {"Vzz_1e21_V_per_m2": 2.61, "asymmetry": 0.03, "isotope": "2H", "quadrupole_coupling_size_MHz": 0.18, "highest_NQR_line_MHz": 0.136}, "H17": {"Vzz_1e21_V_per_m2": 2.7, "asymmetry": 0.03, "isotope": "2H", "quadrupole_coupling_size_MHz": 0.186, "highest_NQR_line_MHz": 0.141}, "H18": {"Vzz_1e21_V_per_m2": 2.69, "asymmetry": 0.04, "isotope": "2H", "quadrupole_coupling_size_MHz": 0.186, "highest_NQR_line_MHz": 0.141}, "H19": {"Vzz_1e21_V_per_m2": 2.72, "asymmetry": 0.03, "isotope": "2H", "quadrupole_coupling_size_MHz": 0.188, "highest_NQR_line_MHz": 0.142}, "H20": {"Vzz_1e21_V_per_m2": 2.76, "asymmetry": 0.03, "isotope": "2H", "quadrupole_coupling_size_MHz": 0.191, "highest_NQR_line_MHz": 0.145}, "S1": {"Vzz_1e21_V_per_m2": -20.7, "asymmetry": 0.7, "isotope": "33S", "quadrupole_coupling_size_MHz": 34.8, "highest_NQR_line_MHz": 18.7}, "S2": {"Vzz_1e21_V_per_m2": -21.2, "asymmetry": 0.71, "isotope": "33S", "quadrupole_coupling_size_MHz": 35.6, "highest_NQR_line_MHz": 19.3}, "S3": {"Vzz_1e21_V_per_m2": -20.6, "asymmetry": 0.7, "isotope": "33S", "quadrupole_coupling_size_MHz": 34.6, "highest_NQR_line_MHz": 18.7}, "S4": {"Vzz_1e21_V_per_m2": -22.8, "asymmetry": 0.69, "isotope": "33S", "quadrupole_coupling_size_MHz": 38.2, "highest_NQR_line_MHz": 20.6}}}, "structure": {"cell": {"a": 8.906, "b": 9.429, "c": 11.041, "alpha": 109.22, "beta": 95.22, "gamma": 117.49}, "sites": [["Ag", "2i", 0.1647, 0.2959, 0.2906], ["C", "2i", 0.0555, 0.4761, 0.6672], ["C", "2i", 0.1333, 0.3812, 0.7108], ["C", "2i", 0.1538, 0.254, 0.5967], ["C", "2i", 0.164, 0.5678, 0.1656], ["C", "2i", 0.2485, 0.4967, 0.0688], ["C", "2i", 0.2848, 0.2048, 0.0038], ["C", "2i", 0.2866, 0.0406, 0.3741], ["C", "2i", 0.3819, 0.1159, 0.0295], ["C", "2i", 0.4096, 0.1177, 0.1681], ["C", "2i", 0.41, 0.2262, 0.4823], ["O", "2i", 0.1502, 0.9575, 0.6917], ["O", "2i", 0.2937, 0.8386, 0.5989], ["O", "2i", 0.4366, 0.1148, 0.7395], ["N", "2i", 0.2934, 0.9696, 0.6765], ["H", "2i", 0.0296, 0.16, 0.5166], ["H", "2i", 0.0458, 0.3023, 0.7566], ["H", "2i", 0.068, 0.6164, 0.4142], ["H", "2i", 0.1466, 0.5716, 0.6341], ["H", "2i", 0.1099, 0.6303, 0.1236], ["H", "2i", 0.1448, 0.1274, -0.0035], ["H", "2i", 0.1484, 0.3846, 0.9776], ["H", "2i", 0.1694, 0.9698, 0.4026], ["H", "2i", 0.1988, 0.1836, 0.6358], ["H", "2i", 0.2607, 0.476, 0.7876], ["H", "2i", 0.2613, 0.6668, 0.2625], ["H", "2i", 0.2943, 0.2168, 0.9095], ["H", "2i", 0.3081, 0.98, 0.9526], ["H", "2i", 0.3361, 0.6009, 0.0418], ["H", "2i", 0.3581, 0.9711, 0.361], ["H", "2i", 0.4519, 0.2182, 0.5749], ["H", "2i", 0.4689, 0.0409, 0.1746], ["H", "2i", 0.4963, 0.2527, 0.2447], ["H", "2i", 0.5129, 0.1792, 0.0147], ["H", "2i", 0.4719, 0.704, 0.5454], ["S", "2i", 0.0138, 0.6072, 0.8068], ["S", "2i", 0.2023, 0.0225, 0.2099], ["S", "2i", 0.3194, 0.3672, 0.523], ["S", "2i", 0.3795, 0.4248, 0.1376]], "relaxed_in": "r²SCAN+rVV10", "starting_structure": "a measured one from the Crystallography Open Database"}, "ground_state": {"method": "r²SCAN+rVV10", "program": "dft", "energy_above_hull_meV_per_atom": 229, "magnetic_order": "none"}, "notes_on_the_results": {"notes": ["By Löwdin's projections, N's p orbital along the axis of Vzz holds 1.17 electrons, and the two across it 0.98 each on average. These counts move charge from anions to cations, so they compare only between sites with like neighbours, and to about 0.03 electron. In our tests an imbalance of under 0.2 electron followed the gradient poorly.", "Where the asymmetry is near 1, Vzz's sign and axis say little."]}, "run_times": {"this_property": ["r²SCAN+rVV10 single point with electric field gradients (78 atoms, 60 k-points): 48 s on 16 vCPUs (Intel Xeon).", "r²SCAN+rVV10 single point (78 atoms, 60 k-points): 64 s on 16 vCPUs (Intel Xeon).", "Together these used 30 vCPU-minutes."]}}